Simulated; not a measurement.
{"formula": "LaNi3In2", "space_group": "P-62m", "property": "plasma frequency and Fermi velocity", "method": {"name": "r²SCAN", "program": "The DFT code and BoltzTraP2 26.3.1", "known_error": "In our tests on 28 metals, its plasma frequencies missed the measured ones by 13% in the median and were mostly too high, most of all in the magnets Fe and FeSn, at 1.7 and 2.6 times the measured."}, "notes": ["BoltzTraP2 interpolated the bands from 384 irreducible k-points. The sums over the Fermi surface are at 300 K, without spin–orbit coupling. The plasma frequency is Drude's, unscreened. All electrons are taken to have one mean free path λ, which isn't calculated. Correlations that make electrons heavier are left out.", "These are the figures of the magnetic order that is given, and can change much with that order."], "caution": "The crystal's structure or ground state is in some doubt; see the notes after the results.", "values": {"plasma_frequency_eV": 3.0, "rms_fermi_velocity_1e5_m_per_s": 2.75, "resistivity_times_mean_free_path_1e-16_ohm_m2": 16.8, "lowest_plasma_frequency_eV": 2.81, "highest_plasma_frequency_eV": 3.35, "resistivity_times_mean_free_path_along_best_axis_1e-16_ohm_m2": 12.1, "resistivity_times_mean_free_path_along_worst_axis_1e-16_ohm_m2": 20.8, "spin_polarisation_of_current_percent": 18}, "structure": {"cell": {"a": 9.35, "c": 4.288}, "sites": [["La", "1a", 0, 0, 0], ["La", "2d", "1/3", "2/3", 0.5], ["Ni", "3g", 0.2996, 0, 0.5], ["Ni", "6j", 0.1666, 0.3541, 0], ["In", "3f", 0.5011, 0, 0], ["In", "3g", 0.728, 0, 0.5]], "relaxed_in": "r²SCAN", "starting_structure": "a calculated one from the Materials Project"}, "ground_state": {"method": "r²SCAN", "program": "dft", "energy_above_hull_meV_per_atom": 39, "magnetic_order": "ferromagnetic", "kind_of_order_is_decided_in_this_method": false}, "notes_on_the_results": {"notes": ["The plasma frequency is 2.81 eV in the ab plane and 3.35 along c, with a root mean square of 3.00.", "The resistivity times λ is 20.8 × 10⁻¹⁶ Ω m² in the ab plane and 12.1 along c, with a harmonic mean of 16.8.", "The mean plasma frequency is 2.30 eV for the majority spin and 1.92 eV for the minority spin, which add in squares. In these sums the two spins have 0.41 and 0.41 states per eV and atom, with root-mean-square velocities of 2.99 and 2.48 × 10⁵ m/s. With one relaxation time, the current's spin polarisation is 18%, in favour of the majority spin.", "The remaining notes are on the crystal's structure and ground state.", "The magnetic order is undecided, since the lowest states are too close to rank with confidence. DFT often gives a metal weak moments that the real one lacks, so this one's may not be real."]}, "run_times": {"this_property": ["r²SCAN single point with band energies, 8 runs (18 atoms, 432 k-points, spin-polarised): from 2.0 min (bands at 30 k-points) to 7.6 min (bands at 320 k-points) on 16 vCPUs, summing to 33 min.", "BoltzTraP2, band interpolation and Boltzmann transport, 4 runs (18 atoms, 22 bands): from 5 s (30 irreducible k-points) to 8 s (384 irreducible k-points) on 4 vCPUs, summing to 25 s.", "Together these used 8.9 vCPU-hours."]}}